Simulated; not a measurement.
{"formula": "YScCr2O6", "space_group": "R3", "property": "altermagnetism and spin splitting", "method": {"name": "r²SCAN+U (U = 1 eV on Cr)", "program": "dft", "known_error": "Its classing of a given order agreed with a second analysis for all 137 antiferromagnets in our tests, so it is as sure as the calculated order and structure."}, "notes": ["In the calculated order, spins are parallel out to 3.78 Å, and opposed in all of the Cr1–Cr2 pairs at 3.82 Å and in none of the Cr1–Cr1 pairs at 5.29 Å. An element's sites are numbered as they come in the structure. The real crystal's pattern can be another.", "The remaining notes are on the crystal's structure and ground state.", "In our tests on oxides, the gap in r²SCAN with a U missed measured ones by 0.5 eV on average, and was about as often too wide as too narrow.", "r²SCAN+U can choose the wrong magnetic order, or give one to a crystal that really has none."], "values": {"is_altermagnet": false, "largest_spin_moment_within_a_sphere_μB": 2.41}, "structure": {"cell": {"a": 5.29, "c": 13.541}, "sites": [["Y", "3a", 0, 0, 0], ["Sc", "3a", 0, 0, 0.4866], ["Cr", "3a", 0, 0, 0.2746], ["Cr", "3a", 0, 0, 0.7774], ["O", "9b", 0.0134, 0.3824, 0.5343], ["O", "9b", 0.0201, 0.607, 0.0373]], "relaxed_in": "r²SCAN+U (U = 1 eV on Cr)", "starting_structure": "a calculated one from the Alexandria database"}, "ground_state": {"method": "r²SCAN+U", "program": "dft", "energy_above_hull_meV_per_atom": 63, "magnetic_order": "antiferromagnetic"}, "notes_on_the_results": {"notes": ["It isn't an altermagnet, since a translation takes one spin's atoms to the other's, which makes the two spins' bands the same at every k-point. None of the orders that were searched is one."]}}